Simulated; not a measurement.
{"formula": "Ag5Bi2O6", "space_group": "P-31m", "property": "magnetic moments under pressure", "method": {"name": "r²SCAN, from cells of slightly less and more volume with the shape and atoms relaxed, at 0 K", "program": "dft", "known_error": "In our tests of r²SCAN on three strongly magnetic metals, the net moment's fall with pressure was within 12% of the measured one in two of them, but three times too small in YFe₂, and in 29 crystals whose d ln m/d ln V was 1 or more, another meta-GGA found no magnetic order in half, and typically differed by a factor of two in the rest."}, "notes": ["The values leave out spin–orbit coupling.", "The remaining notes are on the crystal's structure and ground state.", "Without a U, r²SCAN can turn an insulating oxide or halide with moments into a metal.", "r²SCAN can give a metal moments that are too large, or that the real one lacks, and can choose the wrong order."], "caution": "The crystal's structure or ground state is in some doubt; see the notes after the results.", "values": {"log_moment_slope_with_log_volume": null, "hydrostatic_bulk_modulus_GPa": 99.4}, "structure": {"cell": {"a": 6.085, "c": 6.436}, "sites": [["Ag", "2e", 0, 0, 0.2338], ["Ag", "3f", 0.5, 0, 0], ["Bi", "2d", "1/3", "2/3", 0.5], ["O", "6k", 0.3738, 0, 0.302]], "relaxed_in": "r²SCAN", "starting_structure": "a calculated one, made by putting other elements into a structure from the Materials Project or the Crystallography Open Database and relaxing it with the learned potential PET-OMat"}, "ground_state": {"method": "r²SCAN", "program": "dft", "energy_above_hull_meV_per_atom": 19, "magnetic_order": "ferromagnetic", "kind_of_order_is_decided_in_this_method": false}, "notes_on_the_results": {"notes": ["With 2% less and more volume (steps of 0.02 in ln V), and the shape and atoms relaxed, in the same magnetic order, the pressure changes by +2.11 and −1.87 GPa, which is a bulk modulus of 99.4 GPa. Each 1% of volume changes a by 0.42% and c by 0.15%.", "The moments are too weak for a slope, at 0.040 μB per atom. From the squeezed cell to the stretched one, the integral of the spin density's size is 0.038, 0.040 and 0.043 μB per atom.", "The remaining notes are on the crystal's structure and ground state.", "The magnetic order is undecided, since the lowest states are too close to rank with confidence."]}, "run_times": {"this_property": ["r²SCAN relaxation in a fixed cell, 5 runs (13 atoms, 8×8×8 k-mesh, spin-polarised): from 21 s (3 steps) to 63 s (4 steps) on 16 vCPUs, summing to 3.8 min."]}}